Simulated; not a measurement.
{"formula": "BaCu2F6", "space_group": "P2_1/m", "property": "band gap", "method": {"name": "HSE06, without phonons or spin–orbit coupling", "program": "dft", "known_error": "In our tests on 44 magnetic insulators of 3d metals, HSE06 missed the measured gap, mostly an edge of absorption, by 0.7 eV on average, and was usually too wide."}, "notes": ["Whether the gap is direct is judged in the zone of the magnetic cell, which is twice as large as the crystal's primitive cell and folds its bands.", "Excitations within a partly filled d shell can absorb light far below this gap.", "The remaining notes are on the crystal's structure and ground state.", "r²SCAN can choose the wrong magnetic order, or give one to a crystal that really has none."], "values": {"band_gap_eV": 4.76, "gap_type": "direct", "least_direct_gap_eV": 4.76, "sizes_of_the_largest_moments_within_atomic_spheres_μB": {"Cu": 0.82}}, "structure": {"cell": {"a": 5.039, "b": 9.261, "c": 5.668, "beta": 90.7}, "sites": [["Ba", "2e", 0.1422, 0.25, 0.0284], ["Cu", "4f", 0.2625, 0.5796, 0.4347], ["F", "2e", 0.6191, 0.25, 0.8364], ["F", "2e", 0.9154, 0.25, 0.4533], ["F", "4f", 0.0286, 0.0239, 0.7554], ["F", "4f", 0.4443, 0.0955, 0.3481]], "relaxed_in": "r²SCAN", "starting_structure": "a calculated one from the Alexandria database"}, "ground_state": {"method": "r²SCAN", "program": "dft", "energy_above_hull_meV_per_atom": 30, "band_gap_eV": 1.46, "magnetic_order": "antiferromagnetic"}, "notes_on_the_results": {"notes": ["The remaining notes are on the crystal's structure and ground state.", "The crystal's relaxation began in space group P-31m with 9 atoms in the primitive cell, and didn't keep that symmetry."]}, "run_times": {"this_property": ["HSE06 single point with band energies (36 atoms, 16 k-points, bands at 4 k-points, spin-polarised): 70 s on 32 vCPUs (AMD EPYC)."]}}